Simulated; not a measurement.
{"formula": "Pa2GeSbH2", "space_group": "P-3m1", "property": "Mössbauer parameters", "of": {"nucleus": "121Sb"}, "method": {"name": "r²SCAN", "program": "dft", "known_error": "In our tests its isomer shifts missed 16 measured ones by 0.5 mm/s on average, and its quadrupole couplings missed 83 measured ones of various elements, three of them Sb's, by 10% in the median."}, "notes": ["The parameters are for atoms at rest. Velocities are for the γ ray of 37.13 keV. The coupling is eQVzz, for the ground level's tabulated quadrupole moment Q of −543 mb (Stone, IAEA, INDC(NDS)-0833, 2021).", "The hyperfine field rests on the calculated magnetic order, leaves out its orbital and dipolar parts, and isn't given as a value. At Sb in Pd₂MnSb it was 15% too large (Phys. Rev. C 13, OSTI 7362589).", "The isomer shift is against InSb, from the density at the nucleus by a straight line that is fitted to the measured shifts of 16 sites. In our tests that line put InSb itself at +0.47 mm/s, and not at zero. How well it ranks similar crystals hasn't been tested.", "Spin–orbit coupling is left out, which can move the gradients at and beside Pa and Sb. In our tests it moved some heavy elements' by next to nothing, and Bi's in Bi₂Se₃ by over half.", "The gradients are those of the magnetic state, whose order, uneven filling of the orbitals or slight distortion can give a site a gradient or an asymmetry that the structure's symmetry forbids.", "The remaining notes are on the crystal's structure and ground state.", "Few compounds of Pa have been made, so a missing competing phase is likelier than usual.", "A partly filled 5f shell has several states in r²SCAN, and a calculation can end in one that is up to 0.1 eV per atom above the lowest, with another gap and another ranking of the magnetic orders. In our tests, r²SCAN's volumes for metals with moments on uranium, plutonium or americium ran from 6% too small to 15% too large.", "The ground state's moments on protactinium are the spins alone, without the orbital moments that spin–orbit coupling brings. The real moments on protactinium, and their order, may be quite different, and in many such metals they vanish.", "r²SCAN puts the filled 5f levels of protactinium too high and the empty ones too low, so the real gap may be much wider than r²SCAN's.", "r²SCAN can choose the wrong magnetic order, or give one to a crystal that really has none."], "structure": {"cell": {"a": 3.966, "c": 7.986}, "sites": [["Pa", "2d", "1/3", "2/3", 0.2293], ["Ge", "1a", 0, 0, 0], ["Sb", "1b", 0, 0, 0.5], ["H", "2d", "1/3", "2/3", 0.7609]], "relaxed_in": "r²SCAN", "starting_structure": "a calculated one from the Alexandria database"}, "values": {"sites": {"Sb": {"isomer_shift_mm_per_s": 1.02, "quadrupole_coupling_mm_per_s": -0.03, "Vzz_1e21_V_per_m2": 0.058, "asymmetry": 0, "Vzz_axis": "along c", "contact_hyperfine_field_T": null}}}, "ground_state": {"method": "r²SCAN", "program": "dft", "energy_above_hull_meV_per_atom": 0, "magnetic_order": "antiferromagnetic"}, "notes_on_the_results": {"notes": ["At Sb the calculation gives a contact hyperfine field of zero.", "By Löwdin's projections, Sb's valence shell holds 1.40 s and 3.39 p electrons, of which the p orbital along the axis of Vzz holds 1.10 electrons, and the two across it 1.14 each on average. These counts move charge from anions to cations, so they compare only between sites with like neighbours, and to about 0.03 electron. In our tests an imbalance of under 0.2 electron followed the gradient poorly. In a few test crystals an s electron was worth about −19 mm/s of shift, and a p electron +1."]}, "run_times": {"this_property": ["r²SCAN single point with electric field gradients, 2 runs (12 atoms, spin-polarised): 31 s (588 k-points) and 38 s (972 k-points) on 16 vCPUs (Intel Xeon).", "r²SCAN single point (12 atoms, 588 k-points, spin-polarised): 31 s on 16 vCPUs (Intel Xeon).", "Together these used 27 vCPU-minutes."]}}